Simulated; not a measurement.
{"formula": "Pt2RhGa", "space_group": "Fmmm", "property": "plasma frequency and Fermi velocity", "method": {"name": "r²SCAN", "program": "The DFT code and BoltzTraP2 26.3.1", "known_error": "In our tests on 28 metals, its plasma frequencies missed the measured ones by 13% in the median and were mostly too high, most of all in the magnets Fe and FeSn, at 1.7 and 2.6 times the measured."}, "notes": ["BoltzTraP2 interpolated the bands from 729 irreducible k-points. The sums over the Fermi surface are at 300 K, without spin–orbit coupling. The plasma frequency is Drude's, unscreened. All electrons are taken to have one mean free path λ, which isn't calculated. Correlations that make electrons heavier are left out."], "structure": {"cell": {"a": 7.436, "b": 7.748, "c": 8.111}, "sites": [["Pt", "8f", 0.25, 0.25, 0.25], ["Pt", "8h", 0, 0.1982, 0], ["Rh", "8g", 0.3088, 0, 0], ["Ga", "8i", 0, 0, 0.2473]], "relaxed_in": "r²SCAN", "starting_structure": "a calculated one from the Alexandria database"}, "values": {"plasma_frequency_eV": 3.45, "rms_fermi_velocity_1e5_m_per_s": 3.28, "resistivity_times_mean_free_path_1e-16_ohm_m2": 15.1, "lowest_plasma_frequency_eV": 3.18, "highest_plasma_frequency_eV": 3.82, "resistivity_times_mean_free_path_along_best_axis_1e-16_ohm_m2": 13.2, "resistivity_times_mean_free_path_along_worst_axis_1e-16_ohm_m2": 17.2}, "ground_state": {"method": "r²SCAN", "program": "dft", "energy_above_hull_meV_per_atom": 4, "magnetic_order": "none"}, "notes_on_the_results": {"notes": ["The plasma frequency is 3.82 eV along c, 3.30 along a and 3.18 along b, with a root mean square of 3.45. On their own k-mesh, these sums have 0.62 states per eV and atom at the Fermi level.", "The resistivity times λ is 13.2 × 10⁻¹⁶ Ω m² along c, 15.5 along a and 17.2 along b, with a harmonic mean of 15.1."]}, "run_times": {"this_property": ["r²SCAN single point with band energies (8 atoms, 384 k-points, bands at 125 k-points): 18 s on 4 vCPUs (AMD EPYC).", "r²SCAN single point with band energies, 4 runs (8 atoms, 384 k-points): from 9 s (bands at 280 k-points) to 18 s (bands at 729 k-points) on 16 vCPUs (AMD EPYC), summing to 52 s.", "BoltzTraP2, band interpolation and Boltzmann transport, 3 runs (8 atoms, 6 bands): from 5 s (125 irreducible k-points) to 7 s (729 irreducible k-points) on 4 vCPUs (AMD EPYC), summing to 17 s.", "Together these used 16 vCPU-minutes."]}}